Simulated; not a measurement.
{"formula": "Cr2Ti3Sn(PO4)6", "space_group": "P1", "property": "relaxed structure and formation energy", "method": {"name": "r²SCAN+U (U = 1 eV on Cr and 1.4 eV on Ti)", "program": "dft", "known_error": "On oxides and halides with a U in our tests, it missed measured formation enthalpies by 0.03 eV per atom and volumes by 1% on average. Its competing phases and elements may have used any of our builds. Put on one zero, their energies agreed within 0.13 meV per atom in nine of ten, but about one magnetic run in fifty ended in another state."}, "notes": ["A learned potential took the relaxation's first steps, and DFT finished it. No distortion of lower symmetry was looked for, except any that an order of spins or orbitals brings, so the crystal may be unstable against one.", "The values with spin–orbit coupling rest on a further run, with no atom moved and the spins started along c. All the others leave it out.", "The hull is built from a list of measured and predicted phases of these elements, in the same method. Most of those were relaxed by a learned potential and then loosely by DFT, which in a few left the potential's cell as it was.", "The energies of the metals with a U, and of O₂, F₂ and Cl₂, each have a shift that is fitted to measured formation enthalpies.", "A label such as Cr1 counts that element's sites, in the structure's order.", "The formation energy is relative to Cr's fitted energy, Ti's fitted energy, grey Sn, black P (measured enthalpies usually start from red P or else from white P, which lies higher) and O₂'s fitted energy.", "In our tests on oxides, the gap in r²SCAN with a U missed measured ones by 0.5 eV on average, and was about as often too wide as too narrow.", "r²SCAN+U can choose the wrong magnetic order, or give one to a crystal that really has none.", "With a U, an order of the d orbitals can distort a crystal far more than it really does."], "caution": "Some of these results are doubtful; see the notes after them.", "structure": {"cell": {"a": 8.489, "b": 8.494, "c": 8.68, "alpha": 118.42, "beta": 91.64, "gamma": 118.94}, "sites": [["Cr", "1a", 0, 0, 0], ["Cr", "1a", 0.4937, 0.0066, 0.5053], ["Ti", "1a", 0.135, 0.7203, 0.8604], ["Ti", "1a", 0.3477, 0.3009, 0.6514], ["Ti", "1a", 0.6381, 0.7241, 0.3629], ["Sn", "1a", 0.8492, 0.2954, 0.147], ["P", "1a", 0.043, 0.8103, 0.2606], ["P", "1a", 0.2431, 0.5229, 0.4688], ["P", "1a", 0.443, 0.2208, 0.9635], ["P", "1a", 0.5438, 0.7983, 0.0387], ["P", "1a", 0.7325, 0.4901, 0.5411], ["P", "1a", 0.9487, 0.2179, 0.7571], ["O", "1a", 0.0115, 0.5929, 0.2004], ["O", "1a", 0.055, 0.8402, 0.098], ["O", "1a", 0.0839, 0.3389, 0.2765], ["O", "1a", 0.1089, 0.2017, 0.6901], ["O", "1a", 0.1752, 0.6312, 0.6168], ["O", "1a", 0.2389, 0.9857, 0.4216], ["O", "1a", 0.2505, 0.0406, 0.9478], ["O", "1a", 0.3091, 0.4056, 0.5149], ["O", "1a", 0.3928, 0.8322, 0.999], ["O", "1a", 0.4021, 0.6976, 0.4482], ["O", "1a", 0.417, 0.1903, 0.7728], ["O", "1a", 0.4899, 0.4357, 0.12], ["O", "1a", 0.4982, 0.5787, 0.878], ["O", "1a", 0.5626, 0.826, 0.2261], ["O", "1a", 0.5741, 0.3152, 0.5657], ["O", "1a", 0.6026, 0.1865, 0.9847], ["O", "1a", 0.6646, 0.6052, 0.5002], ["O", "1a", 0.7442, 0.9724, 0.0525], ["O", "1a", 0.7542, 0.0437, 0.5989], ["O", "1a", 0.7826, 0.3611, 0.3805], ["O", "1a", 0.888, 0.8314, 0.3259], ["O", "1a", 0.8967, 0.6616, 0.7264], ["O", "1a", 0.9445, 0.18, 0.9175], ["O", "1a", 0.9879, 0.4379, 0.8302]], "relaxed_in": "r²SCAN+U (U = 1 eV on Cr and 1.4 eV on Ti)", "before_relaxation": {"source": "a calculated one from the Materials Project", "space_group": "R3", "cell": {"a": 8.676, "c": 21.69}, "sites": [["Cr", "3a", 0, 0, 0], ["Cr", "3a", 0, 0, 0.4969], ["Ti", "3a", 0, 0, 0.142], ["Ti", "3a", 0, 0, 0.3529], ["Ti", "3a", 0, 0, 0.6415], ["Sn", "3a", 0, 0, 0.8533], ["P", "9b", 0.0026, 0.7115, 0.2477], ["P", "9b", 0.0395, 0.3724, 0.4133], ["O", "9b", 0.0051, 0.8111, 0.1887], ["O", "9b", 0.0059, 0.1921, 0.6893], ["O", "9b", 0.0198, 0.1847, 0.4145], ["O", "9b", 0.0234, 0.8343, 0.9182], ["O", "9b", 0.1367, 0.4612, 0.4738], ["O", "9b", 0.1453, 0.6703, 0.9727], ["O", "9b", 0.1686, 0.4808, 0.7452], ["O", "9b", 0.1696, 0.69, 0.2459]]}}, "values": {"formation_energy_eV_per_atom": -2.586, "energy_above_hull_meV_per_atom": 58, "band_gap_eV": 0.66, "gap_is_direct": false, "least_direct_gap_eV": 0.77, "density_g_per_cm3": 3.43, "volume_Å3_per_atom": 12.6, "magnetic_order": "ferrimagnetic", "kind_of_order_is_decided_in_this_method": false, "net_moment_μB_per_formula_unit": 0.0, "formation_energy_with_spin_orbit_eV_per_atom": -2.585, "band_gap_with_spin_orbit_eV": 0.66, "dimensions_of_bonding": 3, "is_polar": true, "nearest_neighbours_Å": {"P–O": 1.5, "Ti–O": 1.89, "Sn–O": 1.98, "Cr–O": 2.08}, "neighbours": {"Cr1": "6 O at 2.08 to 2.43 Å", "Cr2": "6 O (4 at 2.12 to 2.16 and 2 at 2.42 to 2.45 Å)", "Ti1 and Ti3": "6 O at 1.96 to 2.13 Å [TiO₆ octahedron, angles 77 to 100°]", "Ti2": "6 O at 1.89 to 2.10 Å [TiO₆ octahedron, uneven bonds, angles 74 to 99°]", "Sn": "6 O at 1.98 to 2.14 Å [SnO₆ octahedron, angles 74 to 101°]", "P1, P2, P3, P4, P5 and P6": "4 O at 1.50 to 1.58 Å", "O1, O16 and O20": "1 P at 1.53 to 1.54 Å and 1 Sn at 1.98 to 2.01 Å (P–O–Sn 147 to 152°)", "O2, O6, O7, O10, O15 and O19": "1 P at 1.54 to 1.56 Å, 1 Cr at 2.08 to 2.16 Å and 1 Ti at 2.05 to 2.13 Å", "O3 and O23": "1 P at 1.55 to 1.57 Å, 1 Sn at 2.03 to 2.14 Å and 1 Cr at 2.19 to 2.43 Å", "O4, O5, O8, O9, O12, O13, O17, O21 and O24": "1 P at 1.50 to 1.54 Å and 1 Ti at 1.89 to 1.99 Å (P–O–Ti 150 to 158°)", "O11, O14 and O22": "1 P at 1.52 to 1.54 Å, 1 Ti at 1.94 to 2.01 Å (P–O–Ti 138 to 140°) and 1 Cr at 2.37 to 2.45 Å", "O18": "1 P at 1.58 Å, 1 Sn at 2.11 Å and 1 Cr at 2.16 Å"}, "shortest_distances_of_other_pairs_Å": {"Cr–Ti": 2.9, "Cr–Sn": 3.12}, "lowest_mixture_of_other_formulas": [{"formula": "Ti4Sn(PO4)6", "space_group": "R-3", "share_of_atoms": 0.486, "formation_energy_eV_per_atom": -2.755, "structure_is_by_analogy": true}, {"formula": "CrPO4", "space_group": "Imma", "share_of_atoms": 0.333, "formation_energy_eV_per_atom": -2.47, "structure_is_from": "the Materials Project"}, {"formula": "TiPO4", "space_group": "Cmcm", "share_of_atoms": 0.167, "formation_energy_eV_per_atom": -2.883, "structure_is_from": "the Materials Project"}, {"formula": "Sn", "share_of_atoms": 0.014}], "energy_above_that_mixture_meV_per_atom": 58}, "notes_on_the_results": {"notes": ["The crystal's relaxation began in space group R3 with 36 atoms in the primitive cell, and didn't keep that symmetry.", "Through its 6 O, Cr1 shares faces with 1 Ti and 1 Sn, and corners with 6 P. Through its 6 O, Cr2 shares faces with 2 Ti, and corners with 6 P. Through its 6 O, each Ti shares a face with 1 Cr, and corners with 6 P. Through its 6 O, Sn shares a face with 1 Cr, and corners with 6 P. Through its 4 O, each P shares corners with 2 Cr, 3 Ti and 1 Sn.", "No other structure of this formula was found to lie lower.", "The magnetic order is undecided, since the lowest states are too close to rank with confidence.", "Occupations of the d shells' natural orbitals, out of 1 for each spin, with U = 1 eV on Cr and 1.4 eV on Ti: Cr1, majority 0.99 × 2, 0.98, 0.97, 0.18 and minority 0.13, 0.08, 0.04, 0.03, 0.02; Cr2, majority 0.99 × 2, 0.98, 0.96, 0.18 and minority 0.13, 0.07, 0.04, 0.03, 0.02; Ti1, majority 0.93, 0.21, 0.20, 0.11 × 2 and minority 0.20, 0.19, 0.10 × 2, 0.07; Ti2, majority 0.27, 0.26, 0.19, 0.17 × 2 and minority 0.27, 0.26, 0.17, 0.16, 0.14. Other sites are left out.", "The electrons with a U may settle in several states, and this is the lowest that a search found in this cell. The orbitals with a U have less symmetry than the starting structure, and the atoms were free to follow.", "The band gap runs from the top of the valence bands at the zone-boundary point k = (0, 0, 0.5) in the spin of the positive moments to the bottom of the conduction bands at the zone-boundary point k = (0.5, −0.5, 0) in the other. The least direct gap within one spin lies at the zone-boundary point k = (0.5, −0.5, 0). Here k is in the reciprocal axes of the conventional cell."]}, "run_times": {"relaxation_and_ground_state": ["The learned potential PET-OMat, first guess at the structure, which DFT may not use (36 atoms): 11 s on 4 vCPUs (AMD EPYC).", "r²SCAN+U single point (36 atoms, 3×3×3 k-mesh, spin-polarised): 83 s on 16 vCPUs (AMD EPYC).", "r²SCAN+U search for the lowest filling of the orbitals, 3 runs (36 atoms, spin-polarised, light settings): from 57 s (8 k-points) to 11 min (9 k-points) on 4 vCPUs (AMD EPYC), summing to 16 min.", "r²SCAN+U single point, 51 runs (spin-polarised): from 23 s (36 atoms, 3×3×3 k-mesh, light settings) to 5.5 min (72 atoms, 72 k-points) on 16 vCPUs (AMD EPYC), summing to 98 min.", "r²SCAN+U relaxation, 6 runs (spin-polarised): from 2.1 min (36 atoms, 48 k-points, 7 steps) to 8.9 min (36 atoms, 98 k-points, 19 steps) on 16 vCPUs (AMD EPYC), summing to 27 min.", "r²SCAN+U single point with band energies, 3 runs (36 atoms, spin-polarised): from 41 s (3×3×3 k-mesh, bands at 17 k-points) to 4.7 min (144 k-points, bands at 198 k-points) on 16 vCPUs (AMD EPYC), summing to 8.3 min.", "r²SCAN+U+SOC single point with band energies (36 atoms, 3×3×3 k-mesh, bands at 17 k-points): 1.8 min on 16 vCPUs (AMD EPYC).", "Together these used 38 vCPU-hours."]}}